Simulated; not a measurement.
{"formula": "C5H4N2O2", "space_group": "Pnma", "property": "relaxed structure and formation energy", "method": {"name": "r²SCAN+rVV10", "program": "dft", "known_error": "On molecular and organic crystals with hydrogen in our tests, none with a Hubbard U, it put 14 formation energies 0.1 eV per atom below their measured enthalpies, and made volumes 5% too small, on average. Its competing phases and elements may have used any of our builds. Put on one zero, their energies agreed within 0.13 meV per atom in nine of ten, but about one magnetic run in fifty ended in another state."}, "notes": ["The hull is built from a list of measured and predicted phases of these elements, in the same method. Most of those were relaxed by a learned potential and then loosely by DFT, which in a few left the potential's cell as it was.", "The formation energy leaves out zero-point energy, which matters with so much hydrogen.", "The cohesive energy is relative to free atoms, and not to free molecules.", "An organic compound can lie far above the hull and still keep, since its bonds change only over high barriers.", "The groups are judged by their atoms' distances, and leave out bonds to metals.", "A label such as C1 counts that element's sites, in the structure's order.", "The formation energy is relative to graphite, H₂ molecules, O₂ molecules and N₂ molecules.", "In a crystal of molecules, the gap in r²SCAN+rVV10 was typically 35 to 45% narrower than by G₀W₀ in our tests."], "structure": {"cell": {"a": 11.278, "b": 6.087, "c": 7.264}, "sites": [["C", "4c", 0.0343, 0.25, 0.1467], ["C", "4c", 0.2304, 0.25, 0.6796], ["C", "4c", 0.3127, 0.25, 0.3921], ["C", "4c", 0.3439, 0.25, 0.756], ["C", "4c", 0.4251, 0.25, 0.4703], ["H", "4c", 0.091, 0.25, 0.3963], ["H", "4c", 0.1514, 0.25, 0.765], ["H", "4c", 0.2986, 0.25, 0.2447], ["H", "4c", 0.3558, 0.25, 0.9043], ["O", "4c", 0.0114, 0.25, 0.3243], ["O", "4c", 0.1335, 0.25, 0.0798], ["N", "4c", 0.2159, 0.25, 0.4974], ["N", "4c", 0.4409, 0.25, 0.6524]], "relaxed_in": "r²SCAN+rVV10", "before_relaxation": {"source": "a measured one from the Crystallography Open Database", "space_group": "Pnma", "cell": {"a": 11.326, "b": 6.318, "c": 7.339}, "sites": [["C", "4c", 0.0333, 0.25, 0.1448], ["C", "4c", 0.2303, 0.25, 0.6773], ["C", "4c", 0.3124, 0.25, 0.3947], ["C", "4c", 0.3424, 0.25, 0.7532], ["C", "4c", 0.424, 0.25, 0.4709], ["H", "4c", 0.0764, 0.25, 0.3797], ["H", "4c", 0.1647, 0.25, 0.7535], ["H", "4c", 0.3049, 0.25, 0.2685], ["H", "4c", 0.3498, 0.25, 0.8794], ["O", "4c", 0.0095, 0.25, 0.321], ["O", "4c", 0.1316, 0.25, 0.0795], ["N", "4c", 0.2149, 0.25, 0.4976], ["N", "4c", 0.4404, 0.25, 0.6515]]}}, "values": {"formation_energy_eV_per_atom": -0.285, "energy_above_hull_meV_per_atom": 244, "cohesive_energy_eV_per_atom": 5.15, "band_gap_eV": 2.72, "gap_is_direct": false, "least_direct_gap_eV": 2.79, "density_g_per_cm3": 1.65, "volume_Å3_per_atom": 9.59, "magnetic_order": "none", "covalent_groups_of_non_metals_per_formula_unit": {"C5H4N2O2": 1}, "dimensions_of_bonding": 0, "is_polar": false, "nearest_neighbours_Å": {"H–O": 1.04, "C–H": 1.08, "C–O": 1.22, "C–N": 1.33}, "neighbours": {"C1": "2 O at 1.22 and 1.32 Å (125° apart) and 1 C at 1.50 Å", "C2, C3 and C4": "1 H at 1.08 to 1.09 Å, 1 N at 1.33 Å and 1 C at 1.39 to 1.40 Å (N–C–C 120 to 122°)", "C5": "1 N at 1.34 Å and 2 C at 1.39 and 1.50 Å", "H1": "1 O at 1.04 Å, facing 1 N at 1.59 Å (O–H···N 177°)", "H2, H3 and H4": "1 C at 1.08 to 1.09 Å", "O1": "1 H at 1.04 Å and 1 C at 1.32 Å", "O2": "1 C at 1.22 Å", "N1 and N2": "2 C at 1.33 to 1.34 Å (117 to 118° apart)"}, "lowest_mixture_of_other_formulas": [{"formula": "NH4HCO3", "space_group": "Pccn", "share_of_atoms": 0.385, "formation_energy_eV_per_atom": -0.965, "structure_is_from": "the Materials Project"}, {"formula": "C", "share_of_atoms": 0.327}, {"formula": "NH4CH2O2N", "space_group": "Ibam", "share_of_atoms": 0.211, "formation_energy_eV_per_atom": -0.731, "structure_is_from": "the Materials Project"}, {"formula": "N2", "space_group": "P4_2/mnm", "share_of_atoms": 0.077, "formation_energy_eV_per_atom": -0.047, "structure_is_from": "the Materials Project"}], "energy_above_that_mixture_meV_per_atom": 244}, "measured": ["Measured at 150 K: a = 11.326 Å, b = 6.318 Å and c = 7.339 Å (Małecki et al., Acta Crystallographica E, 2007; COD 2214203). The relaxed volume is 5.0% smaller. In the measured cell, the relaxed fractional coordinates put every atom but H within 0.04 Å of its measured place, and every H within 0.21 Å. A measured place of H is often rough, above all where it was found with X-rays, which hardly see H and put it too near the atom that it is bonded to.", "Measured: volume 10.10 Å³/atom (150 K, diffraction)."], "notes_on_the_results": {"notes": ["DFT reaches this structure both by itself and after a learned potential has taken the relaxation's first steps. No distortion of lower symmetry was looked for, except any that an order of spins or orbitals brings, so the crystal may be unstable against one.", "Its volume ends 5% smaller than in the measured structure from which it began. The calculation leaves out thermal and zero-point expansion.", "The strongest bonds, judged by their lengths, form separate C₅H₄O₂N₂ groups, and the shortest contact between those is H–N at 1.59 Å. Between atoms other than H it is O–N at 2.63 Å.", "Another structure of this formula, a measured one (COD 2237770) in space group P2_1/m, made of separate C₅H₄O₂N₂ molecules whose atoms are bonded differently, lies 15 meV per atom below the crystal. That structure has a formation energy of −0.300 eV per atom and 9.4 Å³ per atom, and is listed with 26 atoms in its primitive cell. On its own mesh of k-points, that structure's gap is 3.1 eV in r²SCAN+rVV10.", "The relaxed crystal is itself among the listed phases, and the Materials Project or the COD lists a sample in its space group.", "No moments survive from a start with parallel spins.", "The band gap is indirect, from Γ to the zone-boundary point k = (0, 0, 0.5). The least direct gap lies at a point near k = (0, 0, 0.35). Here k is in the reciprocal axes of the conventional cell."]}, "run_times": {"relaxation_and_ground_state": ["The learned potential PET-MAD, first guess at the structure, which DFT may not use (52 atoms): 30 s on 4 vCPUs (AMD EPYC).", "r²SCAN+rVV10 single point, 2 runs (52 atoms, 18 k-points, spin-polarised): 10 s each on 16 vCPUs (Intel Xeon).", "r²SCAN+rVV10 relaxation, 5 runs (52 atoms): from 13 s (16 k-points, 2 steps) to 29 s (18 k-points, 11 steps) on 16 vCPUs (Intel Xeon), summing to 1.7 min.", "r²SCAN+rVV10 single point with band energies, 3 runs (52 atoms, 16 k-points): from 16 s (bands at 12 k-points) to 41 s (bands at 59 k-points) on 16 vCPUs (Intel Xeon), summing to 75 s.", "Together these used 54 vCPU-minutes."]}}